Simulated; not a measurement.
{"material": "Ge/MgS₀.₉₃₇₅Te₀.₀₆₂₅ on Ge(110)", "family": "junctions between semiconductors of different families", "design": {"substrate": "Ge", "face": "110", "first": "Ge", "second": "MgS0.9375Te0.0625"}, "junction": "Ge/MgS₀.₉₃₇₅Te₀.₀₆₂₅ on Ge(110)", "substrate": "Ge", "face": "110", "method": "VASP. Each layer is strained to the substrate's lattice and relaxed in r²SCAN+rVV10. Its band edges are HSE06's, plus the shift that spin–orbit coupling gives the valence edge in r²SCAN. A superlattice of the two, relaxed in r²SCAN, lines them up. An alloy's conduction edge is the centre of its lowest unfolded valley. Its valence edge comes from the centre of its cell's three top levels, split again by the standard three-band formula, with its parents' calculated splitting under this strain and the cell's own strength of spin–orbit coupling.", "check_against_measurements": {"summary": "Against 14 measured junctions between families, the barrier for holes missed by 0.38 eV on average and by up to 0.75. Ten have germanium or its tin alloy as one side, six of them from one laboratory, and all ten steps came out too large in size. Only two join a III–V to a II–VI, and both came out about 0.2 eV too small. The other two, with silicon and copper chloride, came out 0.6 eV too small, and silicon-rich layers were left out of these rules after that was seen. Ten were measured on (001), where the offset depends on the interface's make-up, and all were calculated on (110). Barriers for electrons missed by 0.34 on average, their changes were no better than predicting none, and the gaps weren't scored.", "properties": {"barrier for holes": {"bar": "missed, with values 0.38 eV off on average against a bar of 0.34, though its error in a change is 0.17 where predicting no change has 0.49", "least_change_taken_as_resolved": "0.65 eV"}}, "failed": {"barrier for electrons": "an error in a change of 0.34 eV, against a bar of 0.17 and 0.33 for predicting no change"}}, "limits": "The atoms are at rest and the interfaces abrupt. Each layer is taken as coherent and uniform, whether or not it could be grown so. This method's gaps are mostly too small, by up to about 0.3 eV in cubic III–V compounds, 0.5 in cubic II–VI ones and 0.9 in ZnO, so it can close a narrow gap that is really open. Real interfaces between families mix and dope each other, which is left out. Against the centre of the top levels in cells of 256 atoms, in r²SCAN without spin–orbit coupling, an alloy's valence edge was mostly within 0.04 eV, but up to 0.12 too low in alloys of very unlike anions, whose highest, partly localised level lay up to 0.18 above it. The small cell also mixes the valleys, so the conduction edge can lie 0.3 eV above the cell's lowest level, and is then uncertain by about 0.1.", "definition": "A barrier is the step in energy that a carrier meets in passing from the first layer into the second, as the mean of the superlattice's two interfaces. For electrons it is the second layer's conduction edge less the first's, and for holes the first layer's valence edge less the second's.", "barriers_eV": {"HSE06": {"electrons": 0.462, "holes": 2.495}, "HSE06 with spin–orbit coupling": {"electrons": 0.462, "holes": 2.457}}, "alignment_as_calculated": "of type I, with both carriers in the first layer, though its smaller barrier is near enough to zero for the method's error to change the type", "first_layer": {"material": "Ge", "cell": "four atoms", "unstrained_a_by_Vegards_law_A": 5.65, "mean_strain_in_plane_percent": 0.0, "strain_along_growth_axis_percent": -0.0, "mean_tensile_stress_in_plane_GPa": -0.1, "mean_bond_lengths_A": {"Ge–Ge": 2.447}, "band_gap_eV": {"HSE06": 0.812, "HSE06 with spin–orbit coupling": 0.716}, "HSE06_valleys_above_conduction_edge_eV": {"L": [-0.0, -0.0, 0.0, 0.0], "Γ": [0.09], "Δ": [0.24, 0.24, 0.24], "X": [0.44, 0.44, 0.44]}, "r2SCAN_splitting_of_top_two_valence_bands_eV": 0.0, "structure_before_relaxing": {"cell_A": [[3.995, 0.0, 0.0], [0.0, 5.65, 0.0], [0.0, 0.0, 3.995]], "symbols": ["Ge", "Ge", "Ge", "Ge"], "positions_A": [[0.0, 0.0, 0.999], [0.0, 1.412, 2.996], [1.998, 2.825, 2.996], [1.998, 4.238, 0.999]]}, "structure_after_relaxing": {"cell_A": [[3.995, 0.0, 0.0], [0.0, 5.65, 0.0], [0.0, 0.0, 3.995]], "symbols": ["Ge", "Ge", "Ge", "Ge"], "positions_A": [[0.0, 0.0, 0.999], [0.0, 1.412, 2.996], [1.998, 2.825, 2.996], [1.998, 4.238, 0.999]]}}, "second_layer": {"material": "MgS0.9375Te0.0625", "cell": "one special quasirandom structure of 32 atoms", "unstrained_a_by_Vegards_law_A": 5.697, "mean_strain_in_plane_percent": -0.82, "strain_along_growth_axis_percent": 0.98, "mean_tensile_stress_in_plane_GPa": -0.7, "mean_bond_lengths_A": {"Mg–S": 2.448, "Mg–Te": 2.688}, "band_gap_eV": {"HSE06": 3.769, "HSE06 with spin–orbit coupling": 3.636}, "HSE06_valleys_above_conduction_edge_eV": {"Γ": [0.0], "X": [0.33, 0.33, 0.3], "Δ": [0.53, 0.53, 0.5], "L": [1.71, 1.71, 1.62, 1.62]}, "splitting_of_top_two_valence_bands_from_its_parents_under_this_strain_eV": 0.061, "small_cells_own_highest_level_above_the_valence_edge_eV": 0.09, "structure_before_relaxing": {"cell_A": [[7.99, 0.0, 0.0], [0.0, 11.3, 0.0], [0.0, 0.0, 8.097]], "symbols": ["Mg", "S", "Mg", "S", "Mg", "S", "Mg", "S", "Mg", "S", "Mg", "S", "Mg", "S", "Mg", "S", "Mg", "S", "Mg", "S", "Mg", "S", "Mg", "S", "Mg", "S", "Mg", "S", "Mg", "S", "Mg", "Te"], "positions_A": [[0.0, 0.0, 1.012], [0.0, 1.412, 3.036], [1.998, 2.825, 3.036], [1.998, 4.238, 1.012], [0.0, 0.0, 5.061], [0.0, 1.412, 7.085], [1.998, 2.825, 7.085], [1.998, 4.238, 5.061], [0.0, 5.65, 1.012], [0.0, 7.062, 3.036], [1.998, 8.475, 3.036], [1.998, 9.888, 1.012], [0.0, 5.65, 5.061], [0.0, 7.062, 7.085], [1.998, 8.475, 7.085], [1.998, 9.888, 5.061], [3.995, 0.0, 1.012], [3.995, 1.412, 3.036], [5.993, 2.825, 3.036], [5.993, 4.238, 1.012], [3.995, 0.0, 5.061], [3.995, 1.412, 7.085], [5.993, 2.825, 7.085], [5.993, 4.238, 5.061], [3.995, 5.65, 1.012], [3.995, 7.062, 3.036], [5.993, 8.475, 3.036], [5.993, 9.888, 1.012], [3.995, 5.65, 5.061], [3.995, 7.062, 7.085], [5.993, 8.475, 7.085], [5.993, 9.888, 5.061]]}, "structure_after_relaxing": {"cell_A": [[7.99, 0.0, 0.0], [0.0, 11.3, 0.0], [0.0, 0.0, 8.136]], "symbols": ["Mg", "S", "Mg", "S", "Mg", "S", "Mg", "S", "Mg", "S", "Mg", "S", "Mg", "S", "Mg", "S", "Mg", "S", "Mg", "S", "Mg", "S", "Mg", "S", "Mg", "S", "Mg", "S", "Mg", "S", "Mg", "Te"], "positions_A": [[0.003, 0.02, 1.017], [0.019, 1.458, 3.013], [1.998, 2.87, 3.029], [1.998, 4.224, 1.018], [0.159, 0.177, 5.085], [0.019, 1.458, 7.157], [1.997, 2.87, 7.142], [1.998, 4.209, 5.085], [0.013, 5.615, 1.017], [0.04, 6.995, 3.031], [1.998, 8.497, 3.049], [1.998, 9.885, 1.017], [0.001, 5.631, 5.085], [0.04, 6.995, 7.139], [1.998, 8.497, 7.12], [1.998, 9.888, 5.085], [3.992, 0.02, 1.017], [3.976, 1.458, 3.013], [5.993, 2.849, 3.05], [5.993, 4.225, 1.017], [3.836, 0.178, 5.085], [3.976, 1.458, 7.157], [5.993, 2.849, 7.12], [5.993, 4.219, 5.085], [3.982, 5.615, 1.017], [3.955, 6.995, 3.031], [5.993, 8.329, 2.884], [5.993, 9.886, 1.017], [3.994, 5.631, 5.085], [3.955, 6.995, 7.139], [5.993, 8.329, 7.286], [5.993, 9.875, 5.085]]}}, "superlattice_before_relaxing": {"cell_A": [[7.99, 0.0, 0.0], [0.0, 11.3, 0.0], [0.0, 0.0, 32.252]], "symbols": ["Ge", "Ge", "Ge", "Ge", "Ge", "Ge", "Ge", "Ge", "Ge", "Ge", "Ge", "Ge", "Ge", "Ge", "Ge", "Ge", "Ge", "Ge", "Ge", "Ge", "Ge", "Ge", "Ge", "Ge", "Ge", "Ge", "Ge", "Ge", "Ge", "Ge", "Ge", "Ge", "Ge", "Ge", "Ge", "Ge", "Ge", "Ge", "Ge", "Ge", "Ge", "Ge", "Ge", "Ge", "Ge", "Ge", "Ge", "Ge", "Ge", "Ge", "Ge", "Ge", "Ge", "Ge", "Ge", "Ge", "Ge", "Ge", "Ge", "Ge", "Ge", "Ge", "Ge", "Ge", "Mg", "S", "Mg", "S", "Mg", "S", "Mg", "S", "Mg", "S", "Mg", "S", "Mg", "S", "Mg", "S", "Mg", "S", "Mg", "S", "Mg", "S", "Mg", "S", "Mg", "S", "Mg", "S", "Mg", "S", "Mg", "Te", "Mg", "S", "Mg", "S", "Mg", "S", "Mg", "S", "Mg", "S", "Mg", "S", "Mg", "S", "Mg", "S", "Mg", "S", "Mg", "S", "Mg", "S", "Mg", "S", "Mg", "S", "Mg", "S", "Mg", "S", "Mg", "Te"], "positions_A": [[7.99, 0.0, 0.999], [7.99, 1.412, 2.996], [1.998, 2.825, 2.996], [1.998, 4.238, 0.999], [7.99, 0.0, 4.994], [7.99, 1.412, 6.992], [1.998, 2.825, 6.992], [1.998, 4.238, 4.994], [7.99, 0.0, 8.989], [7.99, 1.412, 10.987], [1.998, 2.825, 10.987], [1.998, 4.238, 8.989], [7.99, 0.0, 12.984], [7.99, 1.412, 14.982], [1.998, 2.825, 14.982], [1.998, 4.238, 12.984], [7.99, 5.65, 0.999], [7.99, 7.062, 2.996], [1.998, 8.475, 2.996], [1.998, 9.888, 0.999], [7.99, 5.65, 4.994], [7.99, 7.062, 6.992], [1.998, 8.475, 6.992], [1.998, 9.888, 4.994], [7.99, 5.65, 8.989], [7.99, 7.062, 10.987], [1.998, 8.475, 10.987], [1.998, 9.888, 8.989], [7.99, 5.65, 12.984], [7.99, 7.062, 14.982], [1.998, 8.475, 14.982], [1.998, 9.888, 12.984], [3.995, 0.0, 0.999], [3.995, 1.412, 2.996], [5.993, 2.825, 2.996], [5.993, 4.238, 0.999], [3.995, 0.0, 4.994], [3.995, 1.412, 6.992], [5.993, 2.825, 6.992], [5.993, 4.238, 4.994], [3.995, 0.0, 8.989], [3.995, 1.412, 10.987], [5.993, 2.825, 10.987], [5.993, 4.238, 8.989], [3.995, 0.0, 12.984], [3.995, 1.412, 14.982], [5.993, 2.825, 14.982], [5.993, 4.238, 12.984], [3.995, 5.65, 0.999], [3.995, 7.062, 2.996], [5.993, 8.475, 2.996], [5.993, 9.888, 0.999], [3.995, 5.65, 4.994], [3.995, 7.062, 6.992], [5.993, 8.475, 6.992], [5.993, 9.888, 4.994], [3.995, 5.65, 8.989], [3.995, 7.062, 10.987], [5.993, 8.475, 10.987], [5.993, 9.888, 8.989], [3.995, 5.65, 12.984], [3.995, 7.062, 14.982], [5.993, 8.475, 14.982], [5.993, 9.888, 12.984], [0.003, 0.02, 16.997], [0.019, 1.458, 18.993], [1.998, 2.87, 19.01], [1.998, 4.224, 16.998], [0.159, 0.177, 21.065], [0.019, 1.458, 23.137], [1.997, 2.87, 23.123], [1.998, 4.209, 21.066], [0.013, 5.615, 16.997], [0.04, 6.995, 19.011], [1.998, 8.497, 19.03], [1.998, 9.885, 16.997], [0.001, 5.631, 21.065], [0.04, 6.995, 23.119], [1.998, 8.497, 23.101], [1.998, 9.888, 21.065], [3.992, 0.02, 16.998], [3.976, 1.458, 18.993], [5.993, 2.849, 19.031], [5.993, 4.225, 16.998], [3.836, 0.178, 21.065], [3.976, 1.458, 23.138], [5.993, 2.849, 23.1], [5.993, 4.219, 21.065], [3.982, 5.615, 16.997], [3.955, 6.995, 19.011], [5.993, 8.329, 18.864], [5.993, 9.886, 16.997], [3.994, 5.631, 21.065], [3.955, 6.995, 23.119], [5.993, 8.329, 23.266], [5.993, 9.875, 21.065], [0.003, 0.02, 25.133], [0.019, 1.458, 27.129], [1.998, 2.87, 27.145], [1.998, 4.224, 25.134], [0.159, 0.177, 29.201], [0.019, 1.458, 31.273], [1.997, 2.87, 31.259], [1.998, 4.209, 29.202], [0.013, 5.615, 25.133], [0.04, 6.995, 27.147], [1.998, 8.497, 27.166], [1.998, 9.885, 25.133], [0.001, 5.631, 29.201], [0.04, 6.995, 31.255], [1.998, 8.497, 31.237], [1.998, 9.888, 29.201], [3.992, 0.02, 25.133], [3.976, 1.458, 27.129], [5.993, 2.849, 27.167], [5.993, 4.225, 25.133], [3.836, 0.178, 29.201], [3.976, 1.458, 31.273], [5.993, 2.849, 31.236], [5.993, 4.219, 29.201], [3.982, 5.615, 25.133], [3.955, 6.995, 27.147], [5.993, 8.329, 27.0], [5.993, 9.886, 25.133], [3.994, 5.631, 29.201], [3.955, 6.995, 31.255], [5.993, 8.329, 31.402], [5.993, 9.875, 29.201]]}, "superlattice_after_relaxing": {"cell_A": [[7.99, 0.0, 0.0], [0.0, 11.3, 0.0], [0.0, 0.0, 32.252]], "symbols": ["Ge", "Ge", "Ge", "Ge", "Ge", "Ge", "Ge", "Ge", "Ge", "Ge", "Ge", "Ge", "Ge", "Ge", "Ge", "Ge", "Ge", "Ge", "Ge", "Ge", "Ge", "Ge", "Ge", "Ge", "Ge", "Ge", "Ge", "Ge", "Ge", "Ge", "Ge", "Ge", "Ge", "Ge", "Ge", "Ge", "Ge", "Ge", "Ge", "Ge", "Ge", "Ge", "Ge", "Ge", "Ge", "Ge", "Ge", "Ge", "Ge", "Ge", "Ge", "Ge", "Ge", "Ge", "Ge", "Ge", "Ge", "Ge", "Ge", "Ge", "Ge", "Ge", "Ge", "Ge", "Mg", "S", "Mg", "S", "Mg", "S", "Mg", "S", "Mg", "S", "Mg", "S", "Mg", "S", "Mg", "S", "Mg", "S", "Mg", "S", "Mg", "S", "Mg", "S", "Mg", "S", "Mg", "S", "Mg", "S", "Mg", "Te", "Mg", "S", "Mg", "S", "Mg", "S", "Mg", "S", "Mg", "S", "Mg", "S", "Mg", "S", "Mg", "S", "Mg", "S", "Mg", "S", "Mg", "S", "Mg", "S", "Mg", "S", "Mg", "S", "Mg", "S", "Mg", "Te"], "positions_A": [[7.995, 0.103, 1.087], [7.986, 1.684, 2.977], [1.997, 3.086, 3.03], [1.997, 4.344, 0.952], [7.989, 0.254, 4.979], [7.992, 1.673, 6.98], [1.998, 3.088, 7.02], [1.998, 4.494, 5.021], [7.99, 0.259, 8.982], [7.992, 1.668, 10.981], [1.998, 3.082, 11.019], [1.998, 4.496, 9.019], [7.991, 0.279, 12.988], [7.988, 1.505, 15.096], [1.998, 2.894, 14.877], [1.998, 4.509, 13.02], [7.998, 5.735, 1.118], [7.985, 7.356, 2.974], [1.997, 8.765, 2.993], [1.997, 10.001, 0.882], [7.99, 5.909, 4.968], [7.991, 7.318, 6.979], [1.998, 8.733, 7.013], [1.998, 10.143, 5.011], [7.991, 5.907, 8.981], [7.991, 7.313, 10.982], [1.998, 8.728, 11.026], [1.998, 10.144, 9.019], [7.993, 5.927, 12.994], [7.98, 7.184, 15.087], [1.998, 8.572, 14.91], [1.998, 10.165, 13.027], [3.99, 0.103, 1.087], [3.999, 1.684, 2.977], [5.993, 3.103, 3.002], [5.993, 4.348, 0.901], [3.997, 0.254, 4.979], [3.994, 1.673, 6.98], [5.993, 3.086, 7.014], [5.993, 4.493, 5.011], [3.995, 0.259, 8.982], [3.994, 1.668, 10.981], [5.993, 3.081, 11.026], [5.993, 4.495, 9.019], [3.995, 0.279, 12.988], [3.998, 1.505, 15.096], [5.993, 2.908, 14.901], [5.993, 4.514, 13.029], [3.987, 5.735, 1.118], [4.0, 7.356, 2.973], [5.993, 8.781, 3.033], [5.993, 10.006, 0.925], [3.995, 5.909, 4.968], [3.994, 7.318, 6.979], [5.993, 8.729, 7.028], [5.993, 10.145, 5.044], [3.994, 5.907, 8.981], [3.994, 7.313, 10.982], [5.993, 8.725, 11.016], [5.993, 10.144, 9.02], [3.992, 5.927, 12.994], [4.006, 7.184, 15.087], [5.993, 8.588, 14.861], [5.993, 10.173, 12.995], [0.008, -0.157, 17.101], [0.031, 1.257, 19.099], [1.998, 2.665, 19.014], [1.998, 4.049, 16.976], [0.155, -0.085, 21.117], [0.02, 1.216, 23.161], [1.998, 2.63, 23.102], [1.998, 3.996, 21.072], [0.01, 5.463, 17.031], [0.042, 6.75, 19.091], [1.998, 8.216, 19.053], [1.998, 9.692, 17.057], [-0.002, 5.401, 21.12], [0.036, 6.772, 23.142], [1.998, 8.243, 23.086], [1.998, 9.64, 21.065], [3.987, -0.157, 17.101], [3.965, 1.257, 19.099], [5.993, 2.604, 19.056], [5.993, 4.043, 17.029], [3.84, -0.085, 21.117], [3.975, 1.216, 23.161], [5.993, 2.595, 23.091], [5.993, 3.992, 21.079], [3.986, 5.463, 17.031], [3.953, 6.75, 19.091], [5.993, 8.03, 18.781], [5.993, 9.703, 16.973], [3.997, 5.401, 21.12], [3.959, 6.772, 23.142], [5.993, 8.102, 23.208], [5.993, 9.618, 20.976], [0.005, -0.24, 25.138], [0.019, 1.215, 27.12], [1.998, 2.625, 27.09], [1.998, 3.989, 25.098], [0.151, -0.089, 29.181], [0.025, 1.286, 31.231], [1.997, 2.741, 31.19], [1.998, 4.003, 29.1], [0.018, 5.37, 25.13], [0.037, 6.762, 27.127], [1.998, 8.234, 27.088], [1.998, 9.644, 25.093], [-0.0, 5.402, 29.173], [0.048, 6.816, 31.224], [1.997, 8.336, 31.135], [1.998, 9.657, 29.074], [3.991, -0.24, 25.138], [3.976, 1.215, 27.12], [5.993, 2.596, 27.101], [5.993, 3.994, 25.097], [3.844, -0.089, 29.181], [3.97, 1.286, 31.231], [5.993, 2.687, 31.15], [5.993, 4.007, 29.091], [3.977, 5.37, 25.13], [3.958, 6.762, 27.127], [5.993, 8.081, 26.94], [5.993, 9.643, 25.083], [3.995, 5.402, 29.173], [3.947, 6.816, 31.224], [5.993, 8.134, 31.396], [5.993, 9.617, 29.138]]}, "run_times": ["r²SCAN+rVV10 relaxation of a strained layer in VASP, 2 runs (4 to 32 atoms): 65 to 3,824 s each on 16 vCPUs (AMD EPYC, Intel Xeon).", "r²SCAN and HSE06 levels of a strained layer in VASP, 2 runs (4 to 32 atoms): 246 to 763 s each on 16 vCPUs (Intel Xeon).", "r²SCAN levels of a strained layer, without and with spin–orbit coupling, in VASP, 2 runs (4 to 32 atoms): 62 to 473 s each on 16 vCPUs (AMD EPYC, Intel Xeon).", "r²SCAN relaxation of the superlattice in VASP (128 atoms): 6,589 s on 60 vCPUs (AMD EPYC)."]}